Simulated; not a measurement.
{"property": "core-level binding energies and their shifts (XPS)", "surface": "hydroxylated monoclinic ZrO₂(-111), with 4.5 bridging OH per nm²", "species": "BuOH (butanol), adsorbed whole. Its O is bonded to 1 Zr of the surface. It donates 1 hydrogen bond. Within the slab 1 Zr–O bond opened.", "structure_from": "r²SCAN+rVV10 in our DFT code relaxed it, after a search with a learned potential. It's the lowest structure found in which the adsorbate stays whole, and its reactions, which may lead lower, weren't searched for. In that functional it lies at -1.53 eV from the clean slab and the free adsorbate.", "series": ["Core levels after adsorption of water and the alcohols, ROH, on hydroxylated monoclinic ZrO₂(-111), with 4.5 bridging OH per nm², changing the group R", "Core levels after adsorption of butyl compounds, BuX, on hydroxylated monoclinic ZrO₂(-111), with 4.5 bridging OH per nm², changing the head group X", "Core levels after adsorption of BuOH on hydroxylated crystalline oxides, changing the oxide"], "slab": "The slab was cut from the bulk crystal, with 3 trilayers, of which the lowest is held. Water was split on it, at places that were sought with the learned potential PET-MAD and ranked in r²SCAN+rVV10. Its back has the same ending, which is held too. Here its cell has 22 H, 79 O, 36 Zr and 4 C in all, on 1.33 nm², which makes 0.75 of the added species per nm². Every OH bridges two Zr, whereas half of those on the like face of HfO₂ are terminal, so the two differ in their sites as well as their cation.", "definition": "A binding energy is the energy that takes one electron out of that atom's core shell, with the other electrons relaxed and the nuclei held, as in the main line of an X-ray photoelectron spectrum (XPS). It counts from the clean face's vacuum level, with the substrate's own lines held where they are on the clean face, as spectra are aligned in practice. A measured spectrum counts from the sample's Fermi level, and so lies several eV lower, so it's the distances between the lines here, the substrate's included, that compare with one. A shift is this line less the other, so that a positive one is a higher binding energy. Its initial-state part is the change in the depth of the shell's Kohn–Sham level without a hole, and its final-state part is the rest, which is negative where the hole is better screened. Satellites, multiplets and vibrations are left out.", "method": "Plane-wave PAW DFT in VASP 6.6.1, in r²SCAN, HSE06 and PBEsol, all on that one structure, with a cutoff of 450 eV, real-space projectors, Gaussian smearing of 0.05 eV, the Γ point, and the Coulomb kernel cut off across the vacuum. The PAW files are H, O, Zr_sv and C. Each energy is the difference of two self-consistent total energies, with and without the hole (ΔSCF). The hole is spherical and has no spin, and the rest of the core is frozen. The runs have no spin. The electron leaves the slab. Our own classical correction turns the thin slab, with a hole in every cell, into a thick solid with one hole. It treats the hole as a charge in a layered dielectric (after Komsa and Pasquarello, Phys. Rev. Lett. 110, 095505, 2013), whose permittivity is the slab's own answer to a field in r²SCAN. With a hole the bands' fillings are held, with few or no empty bands, so VASP's warnings of too few bands and of their order are expected. The energy is minimised until a step gains under 3 meV, or for at most 16 steps (twice, if those still gain over 30), in PBEsol from the ground state's orbitals, and then in each other functional from the last one's. That aims at the state which grows out of the ground state, though where the hole pulls an empty level down, electrons can drift into it. Charges are Bader's, from critic2, and count the hole's own. They're only a rough guide to a shift, since a hole makes its atom's basin swell, and the border between two atoms of one element moves easily. So a species' gain of Bader electrons overstates what the hole draws from the slab, most of all where its atom is bonded to the surface. A bond here is a distance within about 0.4 Å of the sum of two covalent radii.", "scale": "The calculation gives only differences, so each functional is made to match one measured line of each element, which no shift depends on: O 1s at 539.9 eV in H2O gas (as given by Ozaki et al., 2016); C 1s at 290.84 eV in CH4 gas (as given by Wang and Chong, 2025); Zr 3d5/2 at 178.8 eV from the Fermi level in zirconium (as given by the X-Ray Data Booklet), with HSE06 made to match r²SCAN on ZrCl4 gas instead. ", "known_errors": "Our lab check was on OH, water and small molecules on oxides, half of them on TiO₂. r²SCAN missed 14 measured shifts between two lines of one element in one sample by 0.30 eV on average, or 11% of their mean size (HSE06 by 0.31 eV and PBEsol by 0.29 eV), and by 1.1 at most, and had the right sign in 14 of the 14 of 0.2 eV or more. It missed 4 distances between lines of unlike elements by 0.34 eV on average, or 0.16% (HSE06 by 0.26 eV and PBEsol by 0.53 eV), and by 0.5 at most. That met our own marks. It had no case like this one, with such a species on this sort of substrate, so these values' errors may be larger. A transition metal's own line in a compound is less sure: r²SCAN missed 6 measured shifts of Ti, Cr, Fe and Co between gases by 0.45 eV on average, or 18% (HSE06 by 0.30 eV). The scale of Zr is set in a metallic crystal, and carries over to other materials less well. On such scales r²SCAN's binding energies of gases were off from measurements by -0.1 to +0.1 eV for Sn, -1.2 to -0.3 eV for Ti, -1.1 to -0.3 eV for Cr, +0.3 to +0.4 eV for Fe and +0.2 to +0.9 eV for Co (at most 0.3%), and no other element was tested. A distance between such a line and another element's has that error too, and shifts between like compounds should be surer. On the molecules by which we chose the PAW files, r²SCAN's shifts differed on average from those of all-electron PySCF, whose whole core relaxes, by 0.03 eV for O (2%; 8 molecules; 0.05 eV in the final-state part alone), 0.05 eV for C (1%; 10 molecules; 0.03 eV in the final-state part alone) and 0.05 eV for Zr (2%; 4 molecules; 0.05 eV in the final-state part alone). In tests on a few insulators and semiconductors, a line moved by 0.03 eV on average and 0.16 at most with the holes twice as far apart, at the same coverage (21 holes, in PBEsol); by 0.03 eV on average and 0.10 at most with a thicker slab (9 holes, in PBEsol); by 0.01 eV on average and 0.08 at most with a finer k-mesh (15 holes, in PBEsol); by 0.03 eV on average and 0.13 at most with a cutoff of 600 eV and exact projectors (9 holes, in r²SCAN). Between our thin slabs of one compound, the distance of the substrate's own lines from each other varies by up to about 0.4 eV (0.7 in SrTiO₃). No shift of a surface species from a free molecule was checked against measurements, and such a one also has the error of the face's vacuum level. The lines are for this coverage, and include the field of the species in the other cells. In three PBEsol tests outside metals, a quarter of the coverage moved a line by 0.14 to 0.37 eV, or 14 to 27% of the species' change to the vacuum level. A line also depends on its structure: bonds 0.02 Å shorter moved one molecule's Hf 4f by 0.22 eV.", "substrate": {"about": "Its own lines are of a hole on one atom near the clean slab's middle, which is only 5 Å under its outermost atoms, moved by their initial-state shifts to the mean of that element's atoms there.", "binding_energy_eV": {"Zr 3d5/2": {"r²SCAN": 186.1, "HSE06": 186.12, "PBEsol": 185.78}, "O 1s": {"r²SCAN": 534.66, "HSE06": 534.63, "PBEsol": 534.83}}, "standard_deviation_of_those_atoms'_levels_in_r²SCAN_eV": {"Zr": 0.05, "O": 0.22}, "electronic_permittivity_in_the_slab's_middle_in_r²SCAN": 4.9, "change_of_the_vacuum_level_from_the_clean_face's_in_r²SCAN_eV": -0.32}, "lines": [{"line": "O 1s", "atom": "O1", "which_is": "O in BuOH, bonded to H and C, and to Zr of the surface", "atoms_like_it_with_itself": 1, "bond_lengths_ang": {"H": [1.06], "C": [1.43], "surface Zr": [2.23]}, "hydrogen_bonds": ["donated to O, 1.45 Å from the H"], "height_over_the_clean_face's_outermost_heavy_atom_ang": 0.5, "binding_energy_eV": {"r²SCAN": 537.13, "HSE06": 537.12, "PBEsol": 537.18}, "shifts": [{"from": "the substrate's own line", "eV": {"r²SCAN": 2.47, "HSE06": 2.49, "PBEsol": 2.35}, "initial-state_part_in_r²SCAN_eV": 1.31, "final-state_part_in_r²SCAN_eV": 1.16}, {"from": "free BuOH's O bonded to H and C", "eV": {"r²SCAN": -1.51, "HSE06": -1.51, "PBEsol": -1.53}, "initial-state_part_in_r²SCAN_eV": 0.71, "final-state_part_in_r²SCAN_eV": -2.22}], "in_r²SCAN": {"bader_charge_without_and_with_the_hole_e": [-1.27, -0.76], "species'_gain_of_bader_electrons_with_the_hole": 0.22, "correction_for_the_hole's_images_already_included_eV": 2.57}}, {"line": "C 1s", "atom": "C2", "which_is": "C in BuOH, bonded to 2 H, O and C", "atoms_like_it_with_itself": 1, "bond_lengths_ang": {"H": [1.09, 1.09], "O": [1.43], "C": [1.52]}, "height_over_the_clean_face's_outermost_heavy_atom_ang": 1.3, "binding_energy_eV": {"r²SCAN": 291.11, "HSE06": 291.16, "PBEsol": 291.05}, "shifts": [{"from": "free BuOH's C bonded to 2 H, O and C", "eV": {"r²SCAN": -0.98, "HSE06": -0.97, "PBEsol": -1.05}, "initial-state_part_in_r²SCAN_eV": 0.5, "final-state_part_in_r²SCAN_eV": -1.48}], "in_r²SCAN": {"bader_charge_without_and_with_the_hole_e": [0.49, -0.57], "species'_gain_of_bader_electrons_with_the_hole": 0.16, "correction_for_the_hole's_images_already_included_eV": 2.67}}, {"line": "C 1s", "atom": "C3", "which_is": "C in BuOH, bonded to 3 H and C", "atoms_like_it_with_itself": 1, "bond_lengths_ang": {"H": [1.09, 1.09, 1.09], "C": [1.52]}, "height_over_the_clean_face's_outermost_heavy_atom_ang": 2.3, "binding_energy_eV": {"r²SCAN": 289.77, "HSE06": 289.79, "PBEsol": 289.73}, "shifts": [{"from": "free BuOH's C bonded to 3 H and C", "eV": {"r²SCAN": -0.66, "HSE06": -0.65, "PBEsol": -0.72}, "initial-state_part_in_r²SCAN_eV": 0.52, "final-state_part_in_r²SCAN_eV": -1.18}], "in_r²SCAN": {"bader_charge_without_and_with_the_hole_e": [-0.04, -1.11], "species'_gain_of_bader_electrons_with_the_hole": 0.09, "correction_for_the_hole's_images_already_included_eV": 2.84}}, {"line": "C 1s", "atom": "C4", "which_is": "C in BuOH, bonded to 2 H and 2 C", "atoms_like_it_with_itself": 2, "bond_lengths_ang": {"H": [1.09, 1.1], "C": [1.52, 1.53]}, "height_over_the_clean_face's_outermost_heavy_atom_ang": 2.7, "binding_energy_eV": {"r²SCAN": 289.95, "HSE06": 289.98, "PBEsol": 289.97}, "shifts": [{"from": "free BuOH's C bonded to 2 H and 2 C (the mean of 2 such atoms, at 290.44 eV in r²SCAN, which lie from 290.39 to 290.48)", "eV": {"r²SCAN": -0.49, "HSE06": -0.48, "PBEsol": -0.53}, "initial-state_part_in_r²SCAN_eV": 0.58, "final-state_part_in_r²SCAN_eV": -1.07}], "in_r²SCAN": {"bader_charge_without_and_with_the_hole_e": [0.07, -1.05], "species'_gain_of_bader_electrons_with_the_hole": 0.11, "correction_for_the_hole's_images_already_included_eV": 2.9}}, {"line": "Zr 3d5/2", "atom": "Zr5", "which_is": "surface Zr bonded to 6 O, and to O of the species", "atoms_like_it_with_itself": 1, "bond_lengths_ang": {"O": [2.07, 2.12, 2.16, 2.16, 2.19, 2.24], "species O": [2.23]}, "height_over_the_clean_face's_outermost_heavy_atom_ang": -1.7, "binding_energy_eV": {"r²SCAN": 186.14, "HSE06": 186.18, "PBEsol": 185.82}, "shifts": [{"from": "the substrate's own line", "eV": {"r²SCAN": 0.04, "HSE06": 0.06, "PBEsol": 0.04}, "initial-state_part_in_r²SCAN_eV": -0.03, "final-state_part_in_r²SCAN_eV": 0.07}], "in_r²SCAN": {"bader_charge_without_and_with_the_hole_e": [2.65, 2.7], "correction_for_the_hole's_images_already_included_eV": 2.27}}, {"line": "O 1s", "atom": "O6", "which_is": "surface O bonded to H and Zr", "atoms_like_it_with_itself": 1, "bond_lengths_ang": {"H": [0.96], "Zr": [2.13]}, "hydrogen_bonds": ["accepted from O, 1.45 Å from the H"], "height_over_the_clean_face's_outermost_heavy_atom_ang": 0.8, "binding_energy_eV": {"r²SCAN": 535.87, "HSE06": 535.83, "PBEsol": 535.95}, "shifts": [{"from": "the substrate's own line", "eV": {"r²SCAN": 1.21, "HSE06": 1.2, "PBEsol": 1.12}, "initial-state_part_in_r²SCAN_eV": -0.03, "final-state_part_in_r²SCAN_eV": 1.24}], "in_r²SCAN": {"bader_charge_without_and_with_the_hole_e": [-1.29, -0.87], "correction_for_the_hole's_images_already_included_eV": 2.52}}], "agreement_of_the_functionals": {"shifts_whose_sign_they_agree_on": 6, "shifts_whose_sign_they_disagree_on": 0, "other_shifts_within_0.1_eV_of_zero_in_one_or_more": 1, "their_mean_span": "0.07 eV, or 7% of the shifts' mean size"}, "clean_face's_top_atoms'_binding_energies_in_r²SCAN_eV": ["O bonded to H and 2 Zr, 0.0 Å deep: 535.68", "O bonded to H and 2 Zr, 0.3 Å deep: 536.22", "Zr bonded to 7 O, 1.2 Å deep: 186.55", "O bonded to 3 Zr, 1.2 Å deep: 534.07", "Zr bonded to 6 O, 1.7 Å deep: 185.88", "O bonded to 4 Zr, 2.6 Å deep: 534.58", "Zr bonded to 7 O, 2.0 Å deep: 186.24", "O bonded to 3 Zr, 1.8 Å deep: 534.34", "O bonded to 3 Zr, 2.8 Å deep: 534.17"], "structure": {"about": "In Å, with z along the outward normal. The atoms with lines are numbered, and the rest of the species and the slab's nearest atoms follow.", "cell_ang": [[11.97, 0.0, 0.0], [-4.981, 11.115, 0.0], [0.0, 0.0, 24.0]], "atoms": ["O1 0.00 0.00 0.00", "C2 -0.95 0.65 0.85", "C3 -2.85 -1.65 1.80", "C4 -0.97 0.02 2.23", "Zr5 -0.12 -0.36 -2.20", "O6 2.26 1.00 0.35", "C -1.40 -1.45 2.22", "H -3.05 -1.23 0.81", "H -3.12 -2.71 1.77", "H -3.53 -1.16 2.50", "H -0.73 -2.01 1.56", "H -1.25 -1.87 3.22", "H -1.65 0.60 2.86", "H 0.03 0.11 2.66", "H -1.93 0.55 0.37", "H -0.72 1.72 0.90", "H 0.97 0.35 0.23", "H 2.10 1.88 0.71", "O -2.06 -0.94 -1.76", "H -1.28 -2.89 -0.22", "O 0.25 -2.34 -2.83", "Zr 2.88 1.23 -1.68", "O -1.25 1.48 -2.14", "O 1.90 -0.83 -1.60", "O 1.12 1.26 -2.98", "O -0.54 -0.39 -4.40", "H 4.52 -0.01 0.11", "O -4.51 -0.62 -1.37", "O 1.78 3.12 -1.36", "O -1.15 3.92 -0.71", "O 4.64 0.22 -0.82", "Zr -3.26 0.88 -2.13", "Zr -3.54 -2.55 -1.71", "O -1.79 -3.52 -0.74", "H -0.64 4.58 -0.23", "H -5.94 -2.18 -0.06", "O -5.51 -2.94 -0.46", "Zr 0.59 -2.23 -4.93", "O 4.30 2.83 -1.70", "Zr -0.01 3.10 -2.44", "Zr 2.39 -2.79 -2.11"]}, "run_times": ["the ground state of a slab in VASP, in PBEsol and then r²SCAN and then HSE06, with its answer to a field (141 atoms): 5,446 s on 16 vCPUs (Intel Xeon).", "a core hole of a slab in VASP, in PBEsol and then r²SCAN and then HSE06, 6 runs (141 atoms): 1,821 to 2,174 s each on 16 vCPUs (AMD EPYC, Intel Xeon)."]}